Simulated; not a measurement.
{"formula": "Mo4GaSiC2", "space_group": "P-6m2", "property": "orbital make-up of the electronic states", "method": {"name": "r²SCAN, with Löwdin's projections of the states", "program": "our DFT code", "known_error": "In our tests on 61 crystals, our DFT code and VASP agreed within 0.05 eV on a centre and 1 point on a share nine times in ten, but another choice of orbitals often changes a share by 10 to 60% of itself, and typically moves a centre by 0.1 eV, or by 0.3 for an early metal's d and 0.7 for a metal's p."}, "notes": ["Our DFT code projects the states on free atoms' orbitals, made orthogonal by Löwdin's method, and our own script averages over energy, so counts and shares are approximate.", "A shell's centre is the mean energy of the middle 80% of its filled states, over all its element's atoms, and its marks are the means around their 10% and 90% points. Its count includes its share of the bonds, so a formally empty shell has one too.", "Energies are from the Fermi level, and states are counted down to −17 eV. A shell may have gaps between its marks, so its centre is a mean and needn't be a level. Weight in a distant band can pull a mark far out, and the centre too.", "Densities of states are of both spins, and are converged to about 5%, except beside narrow peaks and in dips. Those at the Fermi level are averaged over about 0.1 eV, so beside a steep edge they take in its tail.", "The rest of the states lies in shells that aren't named, such as most elements' outer s, or in no orbital, as between the atoms. Most metals' empty p shells aren't projected on, so their neighbours' counts and shares take in part of that weight."], "values": {"filled_shells": {"Mo 4d": {"electrons_per_atom": 5.2, "centre_eV": -3.74, "lower_mark_eV": -8.2, "upper_mark_eV": -0.7}, "Ga 4s": {"electrons_per_atom": 1.1, "centre_eV": -6.8, "lower_mark_eV": -9.3, "upper_mark_eV": -3.4}, "Ga 4p": {"electrons_per_atom": 2.1, "centre_eV": -3.61, "lower_mark_eV": -7.9, "upper_mark_eV": -1.3}, "Si 3p": {"electrons_per_atom": 2.7, "centre_eV": -4.15, "lower_mark_eV": -7.9, "upper_mark_eV": -1.4}, "C 2p": {"electrons_per_atom": 3.1, "centre_eV": -5.79, "lower_mark_eV": -7.1, "upper_mark_eV": -3.7}}, "states_at_the_fermi_level_per_eV_per_atom": 0.51, "mean_states_per_eV_per_atom_in_ranges_from_the_fermi_level": {"−1.5 to 0 eV": 0.44, "−0.3 to 0 eV": 0.47, "0 to 0.3 eV": 0.58, "0 to 1.5 eV": 0.76}, "shares_at_the_fermi_level_percent": {"Mo 4d": 79, "C 2p": 6, "Ga 4p": 5, "Si 3p": 4, "Ga 4s": 2, "the rest": 4}, "states_at_the_fermi_level_per_eV_per_atom_of_its_element": {"Mo 4d": 0.81, "Ga 4s": 0.082, "Ga 4p": 0.19, "Si 3p": 0.18, "C 2p": 0.12}}, "structure": {"cell": {"a": 3.093, "c": 12.607}, "sites": [["Mo", "2g", 0, 0, 0.351], ["Mo", "2h", "1/3", "2/3", 0.169], ["Ga", "1a", 0, 0, 0], ["Si", "1d", "1/3", "2/3", 0.5], ["C", "2i", "2/3", "1/3", 0.2564]], "relaxed_in": "r²SCAN", "starting_structure": "a calculated one from the Open Quantum Materials Database"}, "ground_state": {"method": "r²SCAN", "program": "our DFT code", "energy_above_hull_meV_per_atom": 120, "magnetic_order": "none"}, "notes_on_the_results": {"notes": ["Within 1.5 eV of the Fermi level the density of states, per eV and atom and averaged over about 0.1 eV, is highest (1.02) at +0.75 eV. Within 1.5 eV of the Fermi level it is lowest (0.35) at −1.20 eV."]}, "run_times": {"this_property": ["Our DFT code, r²SCAN single point with density of states (8 atoms, 507 k-points, 3,456-point k-mesh for the density of states): 68 s on 4 vCPUs (Intel Xeon)."]}}